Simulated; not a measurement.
{"formula": "Li5NpN4", "space_group": "Immm", "property": "orbital make-up of the electronic states", "method": {"name": "r²SCAN, with Löwdin's projections of the states", "program": "our DFT code", "known_error": "In our tests on 61 crystals, our DFT code and VASP agreed within 0.05 eV on a centre and 1 point on a share nine times in ten, but another choice of orbitals often changes a share by 10 to 60% of itself, and typically moves a centre by 0.1 eV, or by 0.3 for an early metal's d and 0.7 for a metal's p."}, "notes": ["Our DFT code projects the states on free atoms' orbitals, made orthogonal by Löwdin's method, and our own script averages over energy, so counts and shares are approximate.", "A shell's centre is the mean energy of the middle 80% of its filled states, over all its element's atoms, and its marks are the means around their 10% and 90% points. Its count includes its share of the bonds, so a formally empty shell has one too.", "What a shell has below the lowest energy that is counted, as in the 2s bands of N, O and F, is left out, so its count can be short.", "Energies are from the valence-band top, and states are counted down to −12 eV. A shell may have gaps between its marks, so its centre is a mean and needn't be a level. Weight in a distant band can pull a mark far out, and the centre too.", "In reality the 5f states of Np are much changed by spin–orbit coupling and by correlation, which are left out, so their figures are only a rough guide.", "The shares of the highest filled and the lowest empty state are means over any states that are degenerate with them. Those within 0.3 eV can differ, since a flatter band nearby can outweigh that state.", "The rest of the states lies in shells that aren't named, such as most elements' outer s, or in no orbital, as between the atoms. Most metals' empty p shells aren't projected on, so their neighbours' counts and shares take in part of that weight.", "The d shell of Np is wide enough to take in part of the neighbours' states, so its weight in the filled states can be too high.", "The remaining notes are on the crystal's structure and ground state.", "The ground state's two gaps alone don't show whether spin–orbit coupling has inverted the bands.", "With spin–orbit coupling a gap in r²SCAN is usually too narrow, unless the bands are inverted, so it needn't be nearer the real one than the gap without."], "values": {"filled_shells": {"Np 6d": {"electrons_per_atom": 2.2, "centre_eV": -3.22, "lower_mark_eV": -4.3, "upper_mark_eV": -1.5}, "Np 5f": {"electrons_per_atom": 3.8, "centre_eV": -1.69, "lower_mark_eV": -3.2, "upper_mark_eV": -0.7}, "N 2p": {"electrons_per_atom": 4.1, "centre_eV": -2.12, "lower_mark_eV": -3.7, "upper_mark_eV": -0.7}}, "shares_within_0.3_eV_of_the_valence_band_top_percent": {"N 2p": 77, "Np 5f": 14, "the rest": 9}, "shares_within_0.3_eV_of_the_conduction_band_bottom_percent": {"Np 5f": 96, "N 2p": 3, "the rest": 2}, "shares_of_the_highest_filled_state_percent": {"N 2p": 98, "the rest": 2}, "shares_of_the_lowest_empty_state_percent": {"Np 5f": 97, "N 2p": 1, "the rest": 2}}, "structure": {"cell": {"a": 3.412, "b": 5.699, "c": 10.999}, "sites": [["Li", "2a", 0, 0, 0], ["Li", "8l", 0, 0.2275, 0.3207], ["Np", "2d", 0.5, 0, 0.5], ["N", "4h", 0, 0.2349, 0.5], ["N", "4j", 0.5, 0, 0.3169]], "relaxed_in": "r²SCAN", "starting_structure": "a calculated one from the Alexandria database"}, "ground_state": {"method": "r²SCAN", "program": "our DFT code", "energy_above_hull_meV_per_atom": 69, "magnetic_order": "none"}, "notes_on_the_results": {"notes": ["The remaining notes are on the crystal's structure and ground state.", "At its size, the gap in r²SCAN is typically 20 to 40% too narrow, by our tests, and can be under half the real one."]}, "run_times": {"this_property": ["Our DFT code, r²SCAN single point with density of states (10 atoms, 9×9×9 k-mesh, 17×17×17 k-mesh for the density of states): 36 s on 16 vCPUs (Intel Xeon)."]}}